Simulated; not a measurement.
{"formula": "InTa2S4", "space_group": "Imm2", "property": "optical response and colour of a metal", "method": {"name": "r²SCAN", "program": "dft", "known_error": "In our tests on 21 metals, its reflectance near 633 nm missed the measured one by 4 percentage points in the median, but by 19 to 28 in copper, TiN and AuAl₂, and in an earlier test by 38 in VN."}, "notes": ["The spectrum is that of independent particles, without local fields or spin–orbit coupling. The free electrons' damping isn't calculated, but taken as 0.1 eV. The transitions between bands are smeared by 0.1 eV, and their lifetimes, which would smooth peaks and dips, are left out.", "A reflectance is a flat surface's at normal incidence, and the colour is that of its mirror reflection in daylight. They and ε are means over polarisations. The film is free-standing and has that mean ε, and the sunlight is AM1.5G. The sphere is far smaller than the wavelength, and a value for a range is a mean over photon energy.", "The lowest plasmon is taken as the first energy at which ε₁ rises through zero with an ε₂ under 2, or under 5 if that zero is sharp. The strongest peak of energy loss can lie far higher. Over 8 eV ε₁ often grazes zero, so the plasmon can be many eV wide, and another zero could have counted. Its energy hasn't been tested against measurement."], "structure": {"cell": {"a": 3.349, "b": 15.985, "c": 5.794}, "sites": [["In", "2a", 0, 0, 0], ["Ta", "4d", 0, 0.2505, 0.0315], ["S", "4d", 0, 0.153, 0.698], ["S", "4d", 0, 0.3464, 0.6982]], "relaxed_in": "r²SCAN", "starting_structure": "a calculated one from the Materials Project"}, "values": {"unscreened_plasma_energy_of_free_electrons_eV": 2.38, "least_unscreened_plasma_energy_over_polarisations_eV": 0.34, "polarisation_of_plasmon_and_onset": "along c", "lowest_plasmon_eV": 20.31, "interband_onset_eV": null, "reflectance_percent": {"450 nm": 32, "550 nm": 31, "633 nm": 29, "650 nm": 29}, "permittivity_at_633_nm": {"ε1": 9.3, "ε2": 4.8}, "interband_ε2": {"0.5 eV": 2.7, "0.75 eV": 5.0, "1 eV": 5.1, "1.25 eV": 4.4, "1.5 eV": 4.1, "2 eV": 4.8, "3 eV": 11, "5 eV": 9.2}, "colour_CIELAB": {"L*": 62, "a*": 1, "b*": -3, "C*": 3}, "sunlight_absorbed_by_an_opaque_piece_percent": 68, "daylight_through_a_10_nm_film_percent": 52, "width_of_hyperbolic_range_eV": 0.48, "absorption_of_a_small_sphere_in_water_um2_per_um3": {"400 to 700 nm": 7.4, "700 to 1350 nm": 5.3}, "mean_interband_ε2_from_800_to_2500_nm": 4.6}, "ground_state": {"method": "r²SCAN", "program": "dft", "energy_above_hull_meV_per_atom": 1, "magnetic_order": "none"}, "notes_on_the_results": {"notes": ["The free electrons' plasma energy is 2.38 eV (2.8 along a, 0.3 along b and 3.0 along c). The plasmon is given for light polarised along c, where the crystal conducts best. That polarisation's ε₁ first rises through zero at 0.99 eV, but with an ε₂ of 2.8 that is too damped to count as a plasmon. With such a loss a zero counts only if its width is under a fifth of its energy, and this one's width is 0.27 eV, which depends on the assumed damping. The lowest zero that is sharp, or has little loss, is the plasmon at 20.31 eV.", "Up to 8 eV, the mean ε₂ of the transitions between bands has local peaks of 5.7 at 0.9 eV, 11 at 3.1 eV and 10 at 5.5 eV. For light polarised along c, the ε₂ of the transitions between bands is already over 1 at 0.3 eV, the lowest energy that is looked at, so no onset is given. A clear window, in which it stays under 1 just above the plasmon, is looked for only where the plasmon lies under 5 eV.", "At 633 nm, by axis, ε is 10 + 9.0i along a, 7.6 + 2.8i along b and 10 + 2.6i along c. Depending on the polarisation, it reflects 36% along a, 24% along b and 28% along c, a contrast of 12 points.", "Between 0.5 and 5 eV, a small sphere of it in water absorbs with its most prominent peak at 0.87 eV, where its cross-section for each volume is 13 μm² per μm³ and ε is −2.7 + 3.9i for the polarisation that absorbs most. By 5 eV that cross-section has risen further, to 30. The sphere's plasmon needs ε₁ near −3.5 and a small ε₂.", "From 0.3 eV, the lowest energy that is looked at, to 0.78 eV the crystal is hyperbolic: ε₁ is negative for one polarisation and positive for another, and in both larger in size than ε₂. The loss matters least at 0.43 eV, where ε is −33 + 12i along a, 15 + 2.6i along b and −35 + 12i along c. Its upper end is set by the negative ε₁, and just beyond it ε is −4.8 + 4.9i along c."]}, "run_times": {"this_property": ["r²SCAN single point with independent-particle optics (7 atoms, 400 k-points, 55 empty bands): 12 min on 4 vCPUs (AMD EPYC)."]}}